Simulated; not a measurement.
{"formula": "RbV(SO4)2", "space_group": "R-3", "property": "lattice thermal conductivity", "of": {"temperature_K": 300}, "method": {"name": "the phonons' Boltzmann equation with three-phonon, four-phonon and isotope scattering but none by spins, and wave-like tunnelling between branches, on forces from r²SCAN+U", "program": "The DFT code, phono3py 4.13 and FourPhonon 1.3, with our own scripts for the force constants", "known_error": "In our test of r²SCAN near 300 K on 44 crystals that are bonded in three dimensions, it lay typically 13% above single crystals' measured values and 50% above polycrystals', and one in ten was off by a factor of 2. None of those was a metal or a magnet, or held hydrogen."}, "notes": ["The crystal is taken as perfectly ordered, and any mixing of its elements on one kind of site, as in a solid solution, would usually lower the conductivity, and greatly if their masses differ widely.", "The conductivity is a mean over directions, for the perfect lattice as it is at 0 K, whether or not that survives to this temperature.", "The force constants were fitted to the forces in 118 randomly displaced supercells, with Born charges found by perturbation theory with PBEsol+U, on the crystal as relaxed in that, with a U of 2.4 eV on V.", "The forces are those of the ferromagnetic state that was calculated, at 0 K. Heat that the spins carry is left out, and so is their scattering of phonons. That scattering would lower the lattice's part, above all where the spins are disordered. In our test at 300 K, MnF₂, MnO and MnTe, and NiO and Fe₂O₃ with a U, came out at 0.7 to 1.4 times their measured conductivities, but Cr₂O₃ at 3.4 times.", "The strongest bonds set the cubic forces' share, which says little of a loosely held atom.", "The carriers' medians are weighted by the heat that each mode carries, and that of the free path needn't be the product of the other two. These medians follow whichever modes still carry the heat, so more scattering can raise them.", "The carriers' speed along a direction is only its part that way, and the figures that name no direction are of the mean.", "Branches are counted from the lowest at each wavevector.", "The phonons' mesh has 729 wavevectors, and a listed mode's share of the heat is that of all its equivalent wavevectors together. The modes nearest Γ also stand for the longer waves that the mesh misses, so their shares, and those of the lowest frequencies, depend on the mesh. The four-phonon rates are sampled at random, so the lifetime and share of a mode that is scattered mostly that way can be far off.", "Tunnelling between branches is in the conductivity, and is left out of the shares of the heat and of the medians.", "An element's sites are numbered in the order in which the structure lists them.", "The heat capacity and the diffusivity too are the vibrations' alone.", "Wavevectors q are in the reciprocal axes of the conventional cell.", "The remaining notes are on the crystal's structure and ground state.", "In our tests on oxides, the gap in r²SCAN with a U missed measured ones by 0.5 eV on average, and was about as often too wide as too narrow.", "r²SCAN+U can choose the wrong magnetic order, or give one to a crystal that really has none."], "caution": "The crystal's structure or ground state is in some doubt; see the notes after the results.", "values": {"conductivity_W_per_m_K": 2.2, "conductivity_by_axis_W_per_m_K": {"a": 2.9, "b": 2.9, "c": 0.97}, "isotopically_pure_conductivity_W_per_m_K": 2.2, "conductivity_in_100_nm_grains_W_per_m_K": 1.9, "conductivity_by_axis_within_one_100_nm_grain_W_per_m_K": {"a": 2.5, "b": 2.5, "c": 0.76}, "frequency_below_which_heat_is_carried_in_100_nm_grains_cm-1": {"50%": 76, "90%": 340}, "percent_of_heat_by_the_lowest_three_branches_in_100_nm_grains": 49, "lattice_thermal_diffusivity_mm2_per_s": 1.1, "isochoric_heat_capacity_MJ_per_m3_K": 1.94, "heat_carriers": {"median_free_path_nm": 5.3, "median_speed_km_per_s": 2.5, "median_lifetime_ps": 2.5, "percent_of_heat_capacity_that_carries_half_the_heat": 3.0}, "heat_carriers_along_the_best_direction": {"median_speed_km_per_s": 2.1, "median_lifetime_ps": 2.0, "percent_of_heat_capacity_that_carries_half_the_heat": 2.3}, "heat_carriers_along_the_worst_direction": {"median_speed_km_per_s": 1.6, "median_lifetime_ps": 5.7, "percent_of_heat_capacity_that_carries_half_the_heat": 0.43}, "frequency_below_which_heat_is_carried_cm-1": {"50%": 63, "90%": 330}, "percent_of_heat_by_frequency_cm-1": {"0 to 50": 40, "50 to 100": 24, "100 to 150": 10, "150 to 200": 6, "200 to 250": 4, "250 to 300": 4, "300 to 350": 4, "350 to 400": 3, "over 400": 4}, "percent_of_heat_by_branch": {"1": 19, "2": 19, "3": 17, "4": 4, "5": 6, "6": 6, "7 to 36": 27}, "modes_that_carry_the_most_heat": [{"branch": 2, "at": "q = (1/9, 0, 1/3)", "equivalent_wavevectors": 6, "frequency_cm-1": 28, "speed_km_per_s": 2.9, "lifetime_ps": 31, "percent_of_heat": 4.6}, {"branch": 3, "at": "q = (1/9, 0, 0)", "equivalent_wavevectors": 6, "frequency_cm-1": 45, "speed_km_per_s": 4.8, "lifetime_ps": 7.7, "percent_of_heat": 4.0}, {"branch": 2, "at": "q = (1/9, 0, 0)", "equivalent_wavevectors": 6, "frequency_cm-1": 31, "speed_km_per_s": 3.5, "lifetime_ps": 14, "percent_of_heat": 3.7}, {"branch": 3, "at": "q = (0, 1/9, 1/3)", "equivalent_wavevectors": 6, "frequency_cm-1": 44, "speed_km_per_s": 4.2, "lifetime_ps": 11, "percent_of_heat": 3.5}, {"branch": 1, "at": "q = (0, 0, 1/3)", "equivalent_wavevectors": 2, "frequency_cm-1": 12, "speed_km_per_s": 2.7, "lifetime_ps": 110, "percent_of_heat": 2.6}, {"branch": 1, "at": "q = (1/9, 0, 1/3)", "equivalent_wavevectors": 6, "frequency_cm-1": 20, "speed_km_per_s": 2.4, "lifetime_ps": 21, "percent_of_heat": 2.1}, {"branch": 1, "at": "q = (1/9, 0, 0)", "equivalent_wavevectors": 6, "frequency_cm-1": 24, "speed_km_per_s": 2.9, "lifetime_ps": 10, "percent_of_heat": 1.9}, {"branch": 3, "at": "q = (1/9, 0, 1/3)", "equivalent_wavevectors": 6, "frequency_cm-1": 52, "speed_km_per_s": 4.9, "lifetime_ps": 3.6, "percent_of_heat": 1.5}], "heat_capacity_weighted_anharmonic_linewidth_percent_of_frequency": 3.3, "cubic_forces_at_classical_thermal_displacements_percent_of_harmonic": 14, "four_phonon_percent_of_heat_carrying_phonons_scattering": 18, "tunnelling_percent_of_conductivity": 12}, "structure": {"cell": {"a": 4.84, "c": 24.854}, "sites": [["Rb", "3a", 0, 0, 0], ["V", "3b", 0, 0, 0.5], ["S", "6c", 0, 0, 0.2344], ["O", "6c", 0, 0, 0.2928], ["O", "18f", 0.029, 0.3946, 0.8808]], "relaxed_in": "r²SCAN+U (U = 1 eV on V)", "starting_structure": "a calculated one from the Alexandria database"}, "ground_state": {"method": "r²SCAN+U", "program": "dft", "energy_above_hull_meV_per_atom": 0, "magnetic_order": "ferromagnetic", "kind_of_order_is_decided_in_this_method": false}, "notes_on_the_results": {"notes": ["The conductivity would be 24% higher without four-phonon scattering, and unchanged in the relaxation-time approximation.", "Our own correction for the longest sound waves, which phono3py's mesh samples poorly, gives 9% of the conductivity.", "The grains' walls are taken to scatter every phonon. The conductivity in grains includes 0.28 W/(m K) of tunnelling, which was calculated again with the walls' scattering added to the modes' widths. The values by axis within one grain include tunnelling.", "Tunnelling isn't calculated again for the mean values without four-phonon scattering and with one isotope of each element, but is held at 0.28 W/(m K).", "By the fitted force constants, the lowest optical mode at Γ is 68 cm⁻¹, moving the atoms mostly along c, with 74% of its kinetic energy on Rb and 16% on O (13% on O2); and the lowest mode of the waves that double the cell, at q = (0, 1/2, 1), is 30 cm⁻¹, moving the atoms mostly along c, with 75% of its kinetic energy on Rb and 17% on O. Under 40 cm⁻¹ the fit can be off by tens of cm⁻¹, and can hide a weak instability. A mode can be low because its atoms are heavy, so these shares needn't show which atom is held most loosely.", "A separate calculation of its harmonic spectrum, by frozen waves, found no imaginary mode at its own wavevectors.", "The remaining notes are on the crystal's structure and ground state.", "The magnetic order is undecided, since the lowest states are too close to rank with confidence."]}, "run_times": {"this_property": ["Drawing of randomly displaced supercells: 2 s on 4 vCPUs (AMD EPYC).", "r²SCAN+U single point, 122 runs (spin-polarised): from 7 s (36 atoms, 2×2×2 k-mesh) to 1.8 min (60 atoms, 16 k-points) on 16 vCPUs, summing to 61 min.", "PBEsol+U single point, 5 runs (12 atoms, spin-polarised): from 5 s (32 k-points, light settings) to 18 s (256 k-points) on 4 vCPUs (Intel Xeon), summing to 44 s.", "PBEsol+U search for the lowest filling of the orbitals, 2 runs (12 atoms, 25 k-points, spin-polarised, light settings): 4 to 16 s each on 4 vCPUs (Intel Xeon).", "PBEsol+U relaxation (12 atoms, 64 k-points, spin-polarised, 6 steps): 15 s on 4 vCPUs (Intel Xeon).", "PBEsol+U single point with band energies (12 atoms, 256 k-points, bands at 69 k-points, spin-polarised): 8 s on 16 vCPUs (Intel Xeon).", "PBEsol+U single point with band energies (12 atoms, 256 k-points, bands at 27 k-points, spin-polarised): 17 s on 4 vCPUs (Intel Xeon).", "PBEsol+U DFPT permittivity and Born charges with their ground state (12 atoms, 108 k-points, further k-points of its own for the field's response, spin-polarised): 14 s on 16 vCPUs (AMD EPYC).", "phono3py and FourPhonon, phonon Boltzmann transport with three-phonon scattering and randomly sampled four-phonon processes, after a fit of force constants to given forces (12 atoms, 729 three-phonon q-points): 4.3 min on 16 vCPUs (Intel Xeon).", "Together these used 18 vCPU-hours."]}}